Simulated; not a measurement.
{"molecule": "RhH", "what": "How rhodium monohydride ionises, takes up an electron and breaks into ions, in the gas", "formula": "HRh", "about": "Each species is calculated as one molecule in vacuum, in its lowest form found. Molecules are chosen to fill series, and some have never been made.", "series": ["The ions of MH, in the gas", "The ions of RhX, in the gas", "The ions of RhHₙ, in the gas", "The ions of RhHFₙ, in the gas", "The ions of RhHClₙ, in the gas", "The ions of RhH(CO)ₙ, in the gas", "The ions of RhH(PF3)ₙ, in the gas", "Ions by the loss of H from MH, in the gas", "Ions by the loss of X from RhX, in the gas", "Ions by the loss of H from RhHₙ, in the gas", "Ions by the loss of H from RhHFₙ, in the gas", "Ions by the loss of H from RhHClₙ, in the gas", "Ions by the loss of H from RhH(CO)ₙ, in the gas", "Ions by the loss of H from RhH(PF3)ₙ, in the gas"], "method": {"program": "PySCF 2.15.1, with density fitting. Our own code converges most of its orbitals, by direct minimisation, moves the atoms, and does some of its sums in a faster order.", "structures": "Relaxed in ωB97X-D3(BJ) and def2-TZVP (def2-SVP on C and H past 12 atoms), with core potentials beyond Kr, and with diffuse s and p functions for an anion. Differences of its forces gave the harmonic vibrations. Hirshfeld's charges and spins rest on spherical, spin-restricted Hartree–Fock atoms in their ground configurations, with fractional fillings.", "search": "A neutral's shapes, conformers and spins were searched with the learned potential OrbMol-v2, and then with DFT. Each ion was relaxed in its likely spins, first in def2-SVP, from the neutral's structure, from forms that the potential proposed and, with up to 8 atoms, from stretched and bent ones. It's the lowest form that any start reached, even if its bonds changed. Other isomers weren't searched for, and may lie lower.", "energies": "Differences of single points on those structures, with all electrons and scalar relativity (X2C), in x2c-TZVPPall with diffuse s, p and d functions (on H, x2c-TZVPall with a diffuse s). Each electronic state is the lowest found in ωB97X-D3(BJ), and the other methods start from it. Open shells are unrestricted, and so is a singlet where that was found to lower it. The main method is ωB97M-V, whose VV10 term is added after convergence, and B2GP-PLYP is a double hybrid. Each species has the spin that is lowest in ωB97M-V, unless all three other functionals put another lower. PBE0, and r²SCAN more so, tend to spread a hole or an extra electron too widely, which makes such ions too stable. An anion counts only if it holds its electron, in ωB97M-V and at its own structure, since the energy of one that doesn't depends on the basis.", "CCSD(T)": "On BHandHLYP's determinant of the same state, in x2c-QZVPPall with diffuse s to f functions (on H, x2c-TZVPPall with diffuse s and p). The empty orbitals are cut to the natural ones with fillings over about 10⁻⁴, and MP2 adds the rest. The valence is correlated, with the outer core of groups 1 to 12 and the filled d shell of groups 13 and 14. It isn't extrapolated to a complete basis.", "shared_terms": "Every method's value includes the same spin–orbit shift, from two-component X2C with Boettger's screening, in a split-valence basis, with 30% exact and 70% non-collinear Slater exchange, whose spin part is scaled where a transition metal's spin would otherwise change. In tests that scaling itself lowered a state by up to 0.14 eV (2% of an ionisation energy), and which states had it isn't recorded. The shift can also miss much of a degenerate level's lowering, which matters most in small radicals of heavy metals. Adiabatic values and thresholds are for 0 K, with the same unscaled zero-point energies. Vertical ones have none. An affinity is positive where the anion lies below the neutral."}, "checks_against_measurements": ["On 24 measured vertical ionisation energies of transition metals' compounds (d⁰ and d¹⁰ halides and oxides, metallocenes and two carbonyls), ωB97M-V is off by a mean of 0.22 eV (2.3%), which passes the limit of 5% that was set beforehand, as do its trends. It had no case like this one, so this counts as unchecked.", "On 23 measured adiabatic ionisation energies of transition metals' compounds (small oxides, carbonyls, Cp compounds and three monofluorides), ωB97M-V is off by a mean of 0.22 eV (2.9%), which passes the limit of 5% that was set beforehand, as do its trends. It had no case like this one, so this counts as unchecked.", "On 36 measured adiabatic electron affinities of transition metals' compounds (mostly oxides and carbonyls, with only two halides), ωB97M-V is off by a mean of 0.20 eV (9.8%), which passes the limit of 12% that was set beforehand, as do its trends. It had no case like this one, so this counts as unchecked.", "On 14 measured vertical detachment energies (two thirds of them of metal halides' closed-shell anions), ωB97M-V is off by a mean of 0.13 eV (2.7%), but that is too few to judge. It gave no value for 1 more. Its mean signed error is -2.0%, and its largest is 0.22 eV. Its differences between related molecules are 17% off, and 5 of the 5 that are clearly not zero have the right sign. The other methods' mean errors are PBE0-D3(BJ) 11.1% on 14, r²SCAN-D4 15.0% on 14, B2GP-PLYP-D3(BJ) 5.4% on 14, CCSD(T) 1.2% on 14.", "On 16 measured thresholds of dissociative ionisation (of halomethanes, three hydrides and three carbonyls), ωB97M-V is off by a mean of 0.25 eV (2.1%), which passes the limit of 3% that was set beforehand, as do its trends. It had no case like this one, so this counts as unchecked.", "Vertical affinities and the other thresholds have no check of their own."], "check_of_the_search": "120 of these molecules, of up to 25 atoms, were drawn at random and calculated again from other starts, with twice the search. Of 63 main-group ones, 59 kept their ionisation energies and adiabatic affinity within 0.05 eV (about 0.5% of an ionisation energy), and in 1 a value changed by over 0.2 eV or only one search found the ion. Of 57 with a transition metal, 54 kept their ionisation energies and adiabatic affinity within 0.05 eV (about 0.5% of an ionisation energy), and in none a value changed by over 0.2 eV or only one search found the ion.", "check_in_a_second_code": "Psi4 1.11 repeated ωB97M-V's single points for 56 small molecules drawn at random, from its own first guess and with no search for the electronic state. Of 99 adiabatic ionisation energies and affinities, 88 agree within 0.02 eV (about 0.2% of an ionisation energy, or 1% of an affinity), and 9 differ by over 0.1 eV. In 8 of those Psi4's total energies are the higher, as they would be if it stopped in a higher state. The median difference is 0.3 meV. ", "doubts": ["One determinant may give only part of the spin–orbit lowering of the free Rh, so thresholds that produce it may be too high.", "One determinant may give only part of the spin–orbit lowering of the free Rh⁺, so thresholds that produce it may be too high.", "One determinant may give only part of the spin–orbit lowering of the free Rh⁻, so thresholds that produce it may be too high.", "Some of these results are doubtful; see the notes after them."], "ionisation": {"vertical_ionisation_energy": {"eV": {"ωB97M-V": 8.29, "PBE0-D3(BJ)": 8.56, "r²SCAN-D4": 8.7, "B2GP-PLYP-D3(BJ)": 8.55, "CCSD(T)": 8.4}, "agreement": "They agree on its sign, and span 0.41 eV (5% of ωB97M-V's).", "of_which_eV": {"spin–orbit": -0.01}}, "adiabatic_ionisation_energy": {"eV": {"ωB97M-V": 8.26, "PBE0-D3(BJ)": 8.54, "r²SCAN-D4": 8.69, "B2GP-PLYP-D3(BJ)": 8.47, "CCSD(T)": 8.39}, "agreement": "They agree on its sign, and span 0.43 eV (5% of ωB97M-V's).", "of_which_eV": {"zero-point": 0.02, "spin–orbit": -0.01}}, "the_ion's_relaxation_from_the_neutral's_structure_in_ωB97M-V_eV": -0.06, "the_orbital_that_is_emptied_in_ωB97M-V": {"percent_on": {"Rh 5s": 44, "Rh 4d": 32, "H 1s": 21}, "rms_radius_Å": 1.6, "without_that_electron_it_is_a": "doublet"}}, "attachment": {"vertical_electron_affinity": {"eV": {"ωB97M-V": 0.78, "PBE0-D3(BJ)": 0.79, "r²SCAN-D4": 0.91, "B2GP-PLYP-D3(BJ)": 0.61, "CCSD(T)": 0.94}, "agreement": "They agree on its sign, and span 0.33 eV (42% of ωB97M-V's).", "of_which_eV": {"spin–orbit": 0.01}}, "adiabatic_electron_affinity": {"eV": {"ωB97M-V": 0.78, "PBE0-D3(BJ)": 0.8, "r²SCAN-D4": 0.91, "B2GP-PLYP-D3(BJ)": 0.62, "CCSD(T)": 0.95}, "agreement": "They agree on its sign, and span 0.33 eV (42% of ωB97M-V's).", "of_which_eV": {"zero-point": 0.01, "spin–orbit": 0.01}}, "anion's_vertical_detachment_energy": {"eV": {"ωB97M-V": 0.78, "PBE0-D3(BJ)": 0.79, "r²SCAN-D4": 0.91, "B2GP-PLYP-D3(BJ)": 0.61, "CCSD(T)": 0.94}, "agreement": "They agree on its sign, and span 0.33 eV (42% of ωB97M-V's).", "of_which_eV": {"spin–orbit": 0.01}}, "the_ion's_relaxation_from_the_neutral's_structure_in_ωB97M-V_eV": 0.0, "the_extra_electron's_orbital_in_the_relaxed_anion_in_ωB97M-V": {"percent_on": {"Rh 5s": 67, "Rh 4d": 31}, "rms_radius_Å": 2.2, "without_that_electron_it_is_a": "triplet"}}, "breaking": {"a_threshold_is": "The least energy that an electron has to bring, for two parts at rest in their lowest forms. An ion can appear later than that, since no barrier or rate of breaking is calculated, and attachment happens only at the molecule's resonances, which aren't calculated either. A negative threshold means that the step gives out energy. To break a bond into neutrals or an ion pair, an electron usually has to excite the molecule first, which can take several eV more than the energy given. Only the breaks that are listed were calculated, and another, such as one within a ligand or the loss of H2 or HX, may need less.", "breaks": [{"parts": [{"species": "Rh", "name": "rhodium atom", "spins": {"Rh": "quartet", "Rh⁺": "triplet", "Rh⁻": "triplet"}, "in_ωB97M-V_eV": {"adiabatic ionisation energy": 7.11, "adiabatic electron affinity": 1.0}}, {"species": "H", "name": "hydrogen atom", "spins": {"H": "doublet", "H⁺": "singlet", "H⁻": "singlet"}, "in_ωB97M-V_eV": {"adiabatic ionisation energy": 13.45, "adiabatic electron affinity": 0.76}}], "thresholds": [{"bond dissociation energy at 0 K": "RhH → Rh + H", "eV": {"ωB97M-V": 2.99, "PBE0-D3(BJ)": 2.8, "r²SCAN-D4": 2.94, "B2GP-PLYP-D3(BJ)": 2.76, "CCSD(T)": 2.88}, "agreement": "They agree on its sign, and span 0.23 eV (8% of ωB97M-V's).", "of_which_eV": {"zero-point": -0.12, "spin–orbit": -0.01}}, {"dissociative ionisation": "e⁻ + RhH → Rh⁺ + H + 2 e⁻", "eV": {"ωB97M-V": 10.09, "PBE0-D3(BJ)": 10.33, "r²SCAN-D4": 10.65, "B2GP-PLYP-D3(BJ)": 10.16, "CCSD(T)": 10.32}, "agreement": "They agree on its sign, and span 0.56 eV (6% of ωB97M-V's).", "of_which_eV": {"zero-point": -0.12, "spin–orbit": -0.01}, "dissociation_energy_of_RhH⁺_into_these_in_ωB97M-V_eV": 1.83}, {"dissociative ionisation": "e⁻ + RhH → Rh + H⁺ + 2 e⁻", "eV": {"ωB97M-V": 16.44, "PBE0-D3(BJ)": 16.44, "r²SCAN-D4": 16.55, "B2GP-PLYP-D3(BJ)": 16.34, "CCSD(T)": 16.48}, "agreement": "They agree on its sign, and span 0.21 eV (1% of ωB97M-V's).", "of_which_eV": {"zero-point": -0.12, "spin–orbit": -0.01}, "dissociation_energy_of_RhH⁺_into_these_in_ωB97M-V_eV": 8.18}, {"dissociative attachment": "e⁻ + RhH → Rh⁻ + H", "eV": {"ωB97M-V": 1.98, "PBE0-D3(BJ)": 1.89, "r²SCAN-D4": 1.94, "B2GP-PLYP-D3(BJ)": 1.79, "CCSD(T)": 1.75}, "agreement": "They agree on its sign, and span 0.23 eV (12% of ωB97M-V's).", "of_which_eV": {"zero-point": -0.12, "spin–orbit": -0.01}, "dissociation_energy_of_RhH⁻_into_these_in_ωB97M-V_eV": 2.76}, {"dissociative attachment": "e⁻ + RhH → Rh + H⁻", "eV": {"ωB97M-V": 2.22, "PBE0-D3(BJ)": 2.22, "r²SCAN-D4": 2.27, "B2GP-PLYP-D3(BJ)": 2.25, "CCSD(T)": 2.16}, "agreement": "They agree on its sign, and span 0.11 eV (5% of ωB97M-V's).", "of_which_eV": {"zero-point": -0.12, "spin–orbit": -0.01}, "dissociation_energy_of_RhH⁻_into_these_in_ωB97M-V_eV": 3.0}, {"ion pair": "e⁻ + RhH → Rh⁺ + H⁻ + e⁻", "eV": {"ωB97M-V": 9.33, "PBE0-D3(BJ)": 9.74, "r²SCAN-D4": 9.97, "B2GP-PLYP-D3(BJ)": 9.65, "CCSD(T)": 9.6}, "agreement": "They agree on its sign, and span 0.64 eV (7% of ωB97M-V's).", "of_which_eV": {"zero-point": -0.12, "spin–orbit": -0.01}}]}], "notes": ["In ωB97M-V the lowest dissociative ionisation here is e⁻ + RhH → Rh⁺ + H + 2 e⁻, at 10.09 eV. It's the lowest in the other methods too.", "In ωB97M-V the lowest dissociative attachment here is e⁻ + RhH → Rh⁻ + H, at 1.98 eV. It's the lowest in the other methods too."]}, "structures": [{"species": "RhH", "spin": "triplet", "⟨S²⟩_in_ωB97M-V": 2.0, "spins_relaxed": ["singlet", "triplet", "quintet"], "electronic_energies_of_other_low_spins_over_this_one_eV": {"singlet": {"ωB97M-V": 0.16, "PBE0-D3(BJ)": 0.24, "r²SCAN-D4": 0.29, "B2GP-PLYP-D3(BJ)": 0.25, "note": "This is a mixture of spins (⟨S²⟩ is 0.78 in ωB97M-V), so the pure singlet's gap may differ much."}}, "starts_relaxed": {"by the learned potential": 26, "by DFT": 9}, "in_ωB97X-D3(BJ)": {"parts": [{"part": "Rh", "count": 1, "Hirshfeld_charge_e": 0.14, "Hirshfeld_spin": 1.96}, {"part": "H", "count": 1, "distances_Å": {"Rh–H": 1.564}, "Hirshfeld_charge_e": -0.14, "Hirshfeld_spin": 0.04}], "zero_point_energy_eV": 0.122, "harmonic_wavenumbers_cm⁻¹": "1967", "atoms_Å": "Rh 0.000 0.000 0.000; H -1.548 -0.079 -0.210"}}, {"species": "RhH⁺", "spin": "doublet", "⟨S²⟩_in_ωB97M-V": 0.76, "spins_relaxed": ["doublet", "quartet"], "starts_relaxed": {"by DFT": 8}, "in_ωB97X-D3(BJ)": {"parts": [{"part": "Rh", "count": 1, "Hirshfeld_charge_e": 0.95, "Hirshfeld_spin": 1.05}, {"part": "H", "count": 1, "distances_Å": {"Rh–H": 1.485}, "Hirshfeld_charge_e": 0.05, "Hirshfeld_spin": -0.06}], "zero_point_energy_eV": 0.145, "harmonic_wavenumbers_cm⁻¹": "2340", "atoms_Å": "Rh 0.000 0.000 0.000; H -1.472 -0.080 -0.180"}}, {"species": "RhH⁻", "spin": "doublet", "⟨S²⟩_in_ωB97M-V": 0.79, "spins_relaxed": ["doublet", "quartet"], "electronic_energies_of_other_low_spins_over_this_one_eV": {"quartet": {"ωB97M-V": 0.65, "PBE0-D3(BJ)": 0.53, "r²SCAN-D4": 0.61, "B2GP-PLYP-D3(BJ)": 0.47}}, "starts_relaxed": {"by DFT": 8}, "in_ωB97X-D3(BJ)": {"parts": [{"part": "Rh", "count": 1, "Hirshfeld_charge_e": -0.78, "Hirshfeld_spin": 1.0}, {"part": "H", "count": 1, "distances_Å": {"Rh–H": 1.558}, "Hirshfeld_charge_e": -0.22, "Hirshfeld_spin": 0.0}], "zero_point_energy_eV": 0.116, "harmonic_wavenumbers_cm⁻¹": "1873", "atoms_Å": "Rh 0.000 0.000 0.000; H -1.544 -0.084 -0.189"}}], "notes_on_the_results": {"doubts": ["In the reference determinant of CCSD(T), RhH⁻ is a mixture of spins (⟨S²⟩ is 1.13, against 0.75 for a pure doublet), which makes CCSD(T) and B2GP-PLYP-D3(BJ) less sure.", "The doublet of Rh lies too close to its quartet to be sure of its spin.", "In the reference determinant of B2GP-PLYP-D3(BJ), RhH⁺ at the neutral's structure is a mixture of spins (⟨S²⟩ is 0.98, against 0.75 for a pure doublet), which makes B2GP-PLYP-D3(BJ) less sure.", "In the reference determinant of CCSD(T), RhH⁻ at the neutral's structure is a mixture of spins (⟨S²⟩ is 1.14, against 0.75 for a pure doublet), which makes CCSD(T) and B2GP-PLYP-D3(BJ) less sure."]}, "run_times": ["search over shapes, conformers and spins, with the learned potential OrbMol-v2 (2 atoms): 13 s on 4 vCPUs (AMD EPYC).", "ωB97X-D3(BJ) relaxations of a neutral species, with its vibrations, and its single points in four functionals and with spin–orbit coupling, and its ions at that structure, its Hartree–Fock orbitals and its dipole in small fields, in PySCF, 3 runs (1 to 2 atoms): 6 to 149 s each on 4 vCPUs (AMD EPYC).", "CCSD(T) in a quadruple-zeta basis, in PySCF, 9 runs (1 to 2 atoms): 4 to 75 s each on 4 vCPUs (AMD EPYC).", "ωB97X-D3(BJ) relaxations of a cation, with its vibrations, and its single points in four functionals and with spin–orbit coupling, in PySCF, 3 runs (1 to 2 atoms): 4 to 87 s each on 4 vCPUs (AMD EPYC).", "ωB97X-D3(BJ) relaxations of an anion, with its vibrations, and its single points in four functionals and with spin–orbit coupling, in PySCF, 3 runs (1 to 2 atoms): 4 to 143 s each on 4 vCPUs (AMD EPYC)."]}